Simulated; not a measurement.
{"formula": "CeFe2TiO6", "space_group": "P2_1/c", "property": "electric field gradients and quadrupole couplings", "method": {"name": "r²SCAN+U (U = 1 eV on Ce, 2.5 eV on Fe and 1.4 eV on Ti)", "program": "dft", "known_error": "In our tests on 74 crystals, none a known magnet or with a U, 83 quadrupole couplings lay typically 10% from the measured ones, but small ones can be far off, and in four salts with nearly degenerate d orbitals Fe's Mössbauer splittings were mostly 1.6 to 3 times too large."}, "notes": ["The gradients are for atoms at rest. Vzz is the tensor's principal value of largest size. A coupling is the size of eQVzz/h, for the isotope's tabulated quadrupole moment Q (Stone, IAEA, INDC(NDS)-0833, 2021). A site's number counts its element's sites in the structure's order.", "Spin–orbit coupling is left out, which can move the gradients at and beside Ce. In our tests it moved some heavy elements' by next to nothing, and Bi's in Bi₂Se₃ by over half.", "The gradients are those of the magnetic state, whose order, uneven filling of the orbitals or slight distortion can give a site a gradient or an asymmetry that the structure's symmetry forbids. Where it makes a site's atoms differ, the largest is given. An NQR line leaves out the hyperfine field of that order, which would split it.", "The remaining notes are on the crystal's structure and ground state.", "In our tests on oxides, the gap in r²SCAN with a U missed measured ones by 0.5 eV on average, and was about as often too wide as too narrow.", "r²SCAN+U can choose the wrong magnetic order, or give one to a crystal that really has none."], "caution": "Some of these results are doubtful; see the notes after them.", "structure": {"cell": {"a": 5.359, "b": 5.487, "c": 9.536, "beta": 124.25}, "sites": [["Ce", "2a", 0, 0, 0], ["Fe", "4e", 0.2446, 0.0285, 0.7319], ["Ti", "2d", 0.5, 0, 0.5], ["O", "4e", 0.1361, 0.1528, 0.4557], ["O", "4e", 0.2565, 0.6989, 0.4019], ["O", "4e", 0.3976, 0.117, 0.2732]], "relaxed_in": "r²SCAN+U (U = 1 eV on Ce, 2.5 eV on Fe and 1.4 eV on Ti)", "starting_structure": "a calculated one from the Alexandria database"}, "values": {"sites": {"Ce": {"Vzz_1e21_V_per_m2": null}, "Fe": {"Vzz_1e21_V_per_m2": 13.4, "asymmetry": 0.19}, "Ti": {"Vzz_1e21_V_per_m2": 2.85, "asymmetry": 0.87, "Vzz_axis": "at 82° to its shortest bond (to O)", "isotope": "49Ti", "quadrupole_coupling_size_MHz": 17.0, "highest_NQR_line_MHz": 3.35}, "O1": {"Vzz_1e21_V_per_m2": 1.7, "asymmetry": 0.77, "isotope": "17O", "quadrupole_coupling_size_MHz": 1.05, "highest_NQR_line_MHz": 0.289}, "O2": {"Vzz_1e21_V_per_m2": 2.11, "asymmetry": 0.74, "isotope": "17O", "quadrupole_coupling_size_MHz": 1.31, "highest_NQR_line_MHz": 0.361}, "O3": {"Vzz_1e21_V_per_m2": 2.54, "asymmetry": 0.64, "isotope": "17O", "quadrupole_coupling_size_MHz": 1.57, "highest_NQR_line_MHz": 0.442}}}, "ground_state": {"method": "r²SCAN+U", "program": "dft", "energy_above_hull_meV_per_atom": 136, "magnetic_order": "antiferromagnetic"}, "notes_on_the_results": {"notes": ["In 10²¹ V/m², Vzz comes out as +26.2 (asymmetry 0.83) at Ce. That isn't given as a value, since the f shell may be partly filled, and this calculation can't be relied on for which of its orbitals are filled.", "Where the asymmetry is near 1, Vzz's sign and axis say little.", "The remaining notes are on the crystal's structure and ground state.", "The lowest calculated mixture of competing phases rests on the fitted energy of Fe, with which that metal's compounds are usually off by 0.1 eV for each of its atoms, and seldom by over 0.3. Alloys and other metal-rich compounds of Fe are left out in r²SCAN+U, and one of them might lower the mixture.", "The electrons with a U may settle in several states, and this is the lowest that a search found in this cell."]}, "run_times": {"this_property": ["r²SCAN+U single point with electric field gradients (20 atoms, 168 k-points, spin-polarised): 79 s on 16 vCPUs (Intel Xeon)."]}}